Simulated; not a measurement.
{"formula": "Sb2Se3", "space_group": "Pnma", "property": "self-trapping of a carrier as a small polaron", "of": {"carrier": "electron"}, "method": {"name": "r²SCAN+rVV10 supercell at one k-point, searched from several distortions in PBEsol, with the carrier's self-interaction avoided by taking its energy from an orbital of the distorted, neutral cell and its forces from a run with a twentieth of it, and corrected for the cell's size", "program": "VASP 6.6.1, with our DFT code for the permittivities, and pydefect 0.10.1 for the correction", "known_error": "In 34 cases in oxides and halides, of which only three were free holes, it agreed with measurement on whether a carrier traps itself."}, "notes": ["A starting distortion around a single atom was calculated for Sb, and for no other element.", "The values leave out spin–orbit coupling.", "The remaining notes are on the crystal's structure and ground state.", "A crystal with this formula and space group has been made, but this one began from another, predicted structure, and needn't have the same arrangement of atoms.", "Without spin–orbit coupling, a narrow gap in r²SCAN+rVV10 of a compound of Sb, Te, Hg or Tl can be too wide as well as too narrow."], "caution": "Some of these results are doubtful; see the notes after them.", "values": {"trapping_energy_eV": 0.0}, "structure": {"cell": {"a": 12.557, "b": 3.818, "c": 12.446}, "sites": [["Sb", "4c", 0.0339, 0.25, 0.2383], ["Sb", "4c", 0.2453, 0.25, 0.442], ["Se", "4c", 0.1109, 0.25, 0.961], ["Se", "4c", 0.2403, 0.25, 0.2336], ["Se", "4c", 0.485, 0.25, 0.8837]], "relaxed_in": "r²SCAN+rVV10", "starting_structure": "a calculated one from the Alexandria database"}, "ground_state": {"method": "r²SCAN+rVV10", "program": "our DFT code", "energy_above_hull_meV_per_atom": 67, "magnetic_order": "none"}, "notes_on_the_results": {"notes": ["The perfect crystal gains by a distortion that a defect or a carrier set off in another calculation, so it is probably unstable at 0 K, and these numbers are for the undistorted form.", "The supercell has 60 atoms, and its images lie 11.5 Å apart. In that cell, at one mean-value k-point, away from Γ, VASP relaxed four starting distortions with PBEsol, in which none bound the electron, and then the likeliest of them with r²SCAN+rVV10. In r²SCAN+rVV10, at that k-point, the undistorted cell's lowest empty orbital is 51% on Sb and 49% on Se, counting only what lies within spheres about the atoms, which would miss much of it if it is s-like. The electron's level is the energy of the lowest empty orbital of the distorted, neutral cell.", "A localised electron is only metastable, and costs 0.57 eV more than a free one at the conduction-band bottom. So the trapping energy is given as 0. Its level lies 0.05 eV below that edge, and the distortion costs 0.62 eV.", "18% of its orbital is on one Sb, with 30% in all on two Se and 15% on another Sb, up to 5.7 Å away. The first Sb's 3 bonds to Se, of 2.60 to 2.65 Å, change by between −0.01 and +0.28 Å. The Sb moves 0.32 Å relative to those neighbours. Of the atoms that hold it, two Sb close from 3.82 to 3.24 Å. Another bond of 2.64 Å, between one Sb and one Se, lengthens by 0.23 Å.", "These energies already include pydefect's correction for the cell's small size, mostly for the ions' polarisation beyond it. It lowers the electron's energy by 0.05 eV and deepens its level by 0.09 eV, but those parts depend on the supercell, and only the totals belong to the crystal. The correction uses a high-frequency permittivity of 8.8 to 10.5 by axis, and a static permittivity of 11.5 to 16.3 by axis.", "The remaining notes are on the crystal's structure and ground state.", "The crystal lies 67 meV per atom above another structure of this formula, a measured one (COD 1537807) in space group Pnma too but with its atoms arranged differently."]}, "run_times": {"this_property": ["Our DFT code, r²SCAN single point (20 atoms, 20 k-points): 20 s on 4 vCPUs (AMD EPYC).", "Our DFT code, r²SCAN single point (20 atoms, 90 k-points): 13 s on 16 vCPUs (AMD EPYC).", "Our DFT code, r²SCAN single point with band energies (20 atoms, 40 k-points, bands at 74 k-points): 32 s on 16 vCPUs (AMD EPYC).", "Our DFT code, r²SCAN single point with band energies (20 atoms, 40 k-points, bands at 4 k-points): 30 s on 4 vCPUs (AMD EPYC).", "Our DFT code, r²SCAN DFPT Γ-point phonons, permittivity and Born charges with their ground state (20 atoms, 90 k-points, further k-points of its own for the field's response): 4.6 min on 16 vCPUs (Intel Xeon).", "pydefect, finite-size charge corrections, 2 runs: 2 to 4 s each on 4 vCPUs (Intel Xeon)."]}}